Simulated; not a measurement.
{"formula": "YScIr4", "space_group": "F-43m", "property": "optical response and colour of a metal", "method": {"name": "r²SCAN", "program": "dft", "known_error": "In our tests on 21 metals, its reflectance near 633 nm missed the measured one by 4 percentage points in the median, but by 19 to 28 in copper, TiN and AuAl₂, and in an earlier test by 38 in VN."}, "notes": ["The spectrum is that of independent particles, without local fields or spin–orbit coupling. The free electrons' damping isn't calculated, but taken as 0.1 eV. The transitions between bands are smeared by 0.1 eV, and their lifetimes, which would smooth peaks and dips, are left out.", "A reflectance is a flat surface's at normal incidence, and the colour is that of its mirror reflection in daylight. They and ε are means over polarisations. The film is free-standing and has that mean ε, and the sunlight is AM1.5G. The sphere is far smaller than the wavelength, and a value for a range is a mean over photon energy. The dip is the lowest clear local minimum from 390 to 750 nm, and its place is only rough.", "The lowest plasmon is taken as the first energy at which ε₁ rises through zero with an ε₂ under 2, or under 5 if that zero is sharp. The strongest peak of energy loss can lie far higher. Over 8 eV ε₁ often grazes zero, so the plasmon can be many eV wide, and another zero could have counted. Its energy hasn't been tested against measurement."], "values": {"unscreened_plasma_energy_of_free_electrons_eV": 2.73, "lowest_plasmon_eV": 14.88, "interband_onset_eV": null, "reflectance_percent": {"450 nm": 73, "550 nm": 68, "633 nm": 70, "650 nm": 68}, "permittivity_at_633_nm": {"ε1": -6.4, "ε2": 56}, "dip_in_reflectance": {"wavelength_nm": 740, "reflectance_percent": 60}, "interband_ε2": {"0.5 eV": 78, "0.75 eV": 78, "1 eV": 66, "1.25 eV": 49, "1.5 eV": 39, "2 eV": 51, "3 eV": 13, "5 eV": 7.2}, "plasmonic_quality_−ε1/ε2_at_633_nm": 0.12, "colour_CIELAB": {"L*": 87, "a*": 1, "b*": -2, "C*": 3}, "sunlight_absorbed_by_an_opaque_piece_percent": 32, "daylight_through_a_10_nm_film_percent": 9, "absorption_of_a_small_sphere_in_water_um2_per_um3": {"400 to 700 nm": 8.6, "700 to 1350 nm": 3.1}, "mean_interband_ε2_from_800_to_2500_nm": 62}, "structure": {"cell": {"a": 7.452}, "sites": [["Y", "4a", 0, 0, 0], ["Sc", "4c", 0.25, 0.25, 0.25], ["Ir", "16e", 0.6247, 0.6247, 0.6247]], "relaxed_in": "r²SCAN", "starting_structure": "a calculated one from the Alexandria database"}, "ground_state": {"method": "r²SCAN", "program": "dft", "energy_above_hull_meV_per_atom": 27, "magnetic_order": "none"}, "notes_on_the_results": {"notes": ["The mean ε₁ first rises through zero at 0.31 eV, but with an ε₂ of 119 that is too damped to count as a plasmon. The lowest zero that is sharp, or has little loss, is the plasmon at 14.88 eV.", "Up to 8 eV, the mean ε₂ of the transitions between bands has a local peak of 57 at 1.9 eV. It is already over 1 at 0.3 eV, the lowest energy that is looked at, so no onset is given. A clear window, in which it stays under 1 just above the plasmon, is looked for only where the plasmon lies under 5 eV.", "Between 0.5 and 5 eV, a small sphere of it in water absorbs with its most prominent peak at 1.60 eV, where its cross-section for each volume is 4.5 μm² per μm³ and ε is 6.0 + 36i. By 5 eV that cross-section has risen further, to 73. The sphere's plasmon needs ε₁ near −3.5 and a small ε₂.", "The remaining notes are on the crystal's structure and ground state.", "Spin–orbit coupling takes the ground state's density of states at the Fermi level from 0.59 to 0.73 per eV per atom."]}, "run_times": {"this_property": ["r²SCAN single point with independent-particle optics (6 atoms, 8×8×8 k-mesh, 109 bands, k·p interpolation between the k-points): 32 s on 4 vCPUs (AMD EPYC)."]}}